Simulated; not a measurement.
{"formula": "Cu2Ga2SeS3", "space_group": "C2", "property": "second-order optical susceptibility", "method": {"name": "r²SCAN perturbation theory to third order, for the electrons at low frequency with the ions held", "program": "The DFT code, with our own scripts for the figures over directions", "known_error": "In our tests on CdTe, ZnGeP₂, GaAs and ZnO, whose gaps in r²SCAN are under 1.5 eV, the largest entries were 1.2, 1.2, 1.35 and 3.2 times those measured with infrared light (ZnO's by Zu et al., arXiv:2304.14532), and a smaller entry was far rougher."}, "notes": ["The response has local fields but no excitons, and keeps r²SCAN's own gap, which is about 1.1 eV on its k-mesh, though a mesh can miss the band edges.", "d is half of χ⁽²⁾, in Voigt's notation with x along a, y along b and z normal to both. Symmetry, and Kleinman's at low frequency, gives the entries that aren't listed, and all change sign in the inverted crystal.", "A powder's d is Kurtz and Perry's root mean square over orientations, which ignores phase matching. The largest d is a size, without its sign.", "Miller's ratio is the powder's d over the cube of the mean linear susceptibility.", "The remaining notes are on the crystal's structure and ground state.", "r²SCAN puts Cu's and Ag's filled d levels too high, so such a compound's gap is typically 0.6 to 1.1 eV too narrow, and can close."], "caution": "Some of these results are doubtful; see the notes after them.", "values": {"powder_d_pm_per_V": 20.8, "largest_d_with_pump_and_harmonic_polarised_alike_pm_per_V": 35.4, "light_polarised_for_that_d": "at θ = 44° from z and φ = 64° from x", "d_pm_per_V": {"d23": 22.0, "d14": 15.9, "d22": 11.0, "d16": -9.24}, "refractive_indices_for_light_polarised": {"at θ = 71° from z and φ = 180° from x": 2.79, "along b": 2.805, "at θ = 19° from z and φ = 0° from x": 2.817}, "miller_ratio_pm_per_V": 0.064}, "structure": {"cell": {"a": 11.927, "b": 5.38, "c": 5.398, "beta": 116.68}, "sites": [["Cu", "4c", 0.1324, 0, 0.868], ["Ga", "4c", 0.1267, 0.4803, 0.3825], ["Se", "2a", 0, 0.7442, 0], ["S", "2b", 0, 0.2351, 0.5], ["S", "4c", 0.2498, 0.2353, 0.2522]], "relaxed_in": "r²SCAN", "starting_structure": "a calculated one from the Open Quantum Materials Database"}, "ground_state": {"method": "r²SCAN", "program": "dft", "energy_above_hull_meV_per_atom": 5, "magnetic_order": "none"}, "notes_on_the_results": {"notes": ["The k-points, the basis and the real-space grids leave an error of up to about 9% of the largest entry of χ⁽²⁾. That is the program's own bound, whose part from the k-points was 2 to 25 times the true error in our tests. Where copper's 3d shell is filled, it lies too high in r²SCAN, which tends to make the gap far too narrow, so the electrons' response may be several times too large."]}, "run_times": {"this_property": ["r²SCAN DFPT Raman tensors and χ⁽²⁾ with their ground state (8 atoms, 5×5×5 k-mesh, 8×8×8 k-mesh for the field's response in a reduced basis): 25 min on 16 vCPUs (AMD EPYC)."]}}